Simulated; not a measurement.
{"formula": "Cs3CrH6", "space_group": "Fm-3m", "property": "magnetic ground state among collinear orders", "method": {"name": "r²SCAN", "program": "dft", "known_error": "On insulators without a U in our tests, it told rightly whether a magnet has a net moment or is an antiferromagnet in 124 of 135, missed measured ordered moments by 0.4 μB on average, and gave an order to 9 of 22 that really have none. Its competing phases and elements may have used any of our builds. Put on one zero, their energies agreed within 0.13 meV per atom in nine of ten, but about one magnetic run in fifty ended in another state."}, "notes": ["The moments are spins alone, and a site's is that within a sphere whose radius is about 0.4 of its atom's shortest bond."], "caution": "Some of these results are doubtful; see the notes after them.", "values": {"magnetic_order": "antiferromagnetic", "kind_of_order_is_decided_in_this_method": true, "net_moment_μB_per_formula_unit": 0.0, "site_moments_μB": {"Cr": [2.17, -2.17]}, "list_of_orders": [{"order": "the ground state's order (spins opposed in half of the Cr–Cr pairs at 6.53 Å)", "energy_meV_per_magnetic_atom": -1.7}, {"order": "spins opposed in 2/3 of the Cr–Cr pairs at 6.53 Å", "energy_meV_per_magnetic_atom": -0.3}, {"order": "parallel spins", "energy_meV_per_magnetic_atom": 0}, {"order": "no moments", "energy_meV_per_magnetic_atom": 3006}]}, "structure": {"cell": {"a": 9.239}, "sites": [["Cs", "4a", 0, 0, 0], ["Cs", "8c", 0.25, 0.25, 0.25], ["Cr", "4b", 0.5, 0.5, 0.5], ["H", "24e", 0.3105, 0, 0]], "relaxed_in": "r²SCAN", "starting_structure": "a calculated one from the Alexandria database"}, "ground_state": {"method": "r²SCAN", "program": "dft", "energy_above_hull_meV_per_atom": 0}, "notes_on_the_results": {"notes": ["By their coarse meshes of k-points, the list's energies can be several meV off.", "Spins are opposed in half of the Cr–Cr pairs at 6.53 Å and in all at 9.24 Å. The spins form alternating (111) layers, 5.3 Å apart. With its spins parallel, the net moment is 3.00 μB per formula unit, which counts the spin outside the spheres too.", "This is the lowest state found from four collinear starts. The list's distances and energies, per Cr, are from rougher runs with fewer k-points, on the structure relaxed from parallel spins. With the full k-points, and relaxed only where that promised a gain, this state lies 1.7 meV per Cr below parallel spins. Relaxing this order promised next to no gain, so its structure is the one to which the parallel start relaxed. In the list, the state at +3006 is a metal.", "Without a U, the gap in r²SCAN of a compound with moments on an open d shell can be several times too narrow."]}}